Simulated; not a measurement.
{"formula": "ZnCrP2O7", "space_group": "P2_1/c", "property": "band gap", "method": {"name": "HSE06, without phonons or spin–orbit coupling", "program": "dft", "known_error": "In our tests on 44 magnetic insulators of 3d metals, HSE06 missed the measured gap, mostly an edge of absorption, by 0.7 eV on average, and was usually too wide."}, "notes": ["HSE06's band edges were sought on its k-mesh, at points where the ground state's bands lie at or near their edges, and where its own levels pointed to a narrower gap. So a place that symmetry doesn't fix is usually taken from those bands, and is only rough.", "Excitations within a partly filled d shell can absorb light far below this gap.", "Coordinates of k are in the reciprocal axes of the conventional cell.", "The remaining notes are on the crystal's structure and ground state.", "r²SCAN+U can choose the wrong magnetic order, or give one to a crystal that really has none."], "caution": "The crystal's structure or ground state is in some doubt; see the notes after the results.", "structure": {"cell": {"a": 7.026, "b": 8.318, "c": 9.218, "beta": 109.81}, "sites": [["Zn", "4e", 0.1887, 0.0658, 0.3134], ["Cr", "4e", 0.2604, 0.062, 0.8886], ["P", "4e", 0.0403, 0.7277, 0.9735], ["P", "4e", 0.431, 0.7435, 0.2515], ["O", "4e", 0.0035, 0.0883, 0.6374], ["O", "4e", 0.0472, 0.611, 0.3939], ["O", "4e", 0.1124, 0.2424, 0.4409], ["O", "4e", 0.2557, 0.6898, 0.095], ["O", "4e", 0.3795, 0.5963, 0.8022], ["O", "4e", 0.3801, 0.2504, 0.2964], ["O", "4e", 0.4492, 0.6099, 0.3675]], "relaxed_in": "r²SCAN+U (U = 1 eV on Cr)", "starting_structure": "a calculated one from the Materials Project"}, "values": {"band_gap_eV": 3.84, "gap_type": "indirect, but nearly direct", "valence_top_at": "near k = (0.2, 0, 0.2)", "conduction_bottom_at": "Γ", "least_direct_gap_eV": 3.86, "least_direct_gap_at": "Γ", "sizes_of_the_largest_moments_within_atomic_spheres_μB": {"Cr": 3.14}}, "ground_state": {"method": "r²SCAN+U", "program": "dft", "energy_above_hull_meV_per_atom": 40, "band_gap_eV": 2.18, "magnetic_order": "antiferromagnetic", "kind_of_order_is_decided_in_this_method": false}, "notes_on_the_results": {"notes": ["At their nearest, the two edges' k-points lie 0.28 Å⁻¹ apart.", "The remaining notes are on the crystal's structure and ground state.", "Another structure of this formula, one from the Materials Project in space group P-1, lies 13 meV per atom below the crystal.", "The magnetic order is undecided, since the lowest states are too close to rank with confidence."]}, "run_times": {"this_property": ["HSE06 single point with band energies (44 atoms, 20 k-points, bands at 6 k-points, spin-polarised): 95 s on 32 vCPUs (AMD EPYC)."]}}